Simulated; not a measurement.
{"formula": "Y2MnPt3Ge4", "space_group": "P-4m2", "property": "Bader charges", "method": {"name": "r²SCAN, with Bader's analysis of the density", "program": "our DFT code", "known_error": "In our tests on over 100 crystals, our DFT code's and VASP's mean charges of an element differed by 0.01 e in the median, and by about 0.3 e at most, in perchlorates, where our DFT code's match a calculation with all the electrons."}, "notes": ["Sites are numbered by element in the order of the structure's list, and are given only where an element's atoms differ by 0.05 e or more.", "A Bader charge is not an oxidation state: in a salt it's usually smaller, and in an alloy it also counts how the atoms share the space.", "Our own script averages the atoms' charges, and gives any maximum of the density on a bond between two like atoms of a non-metal or metalloid to those atoms.", "Electrons between the atoms, as in an electride, count as an atom's unless the density has a maximum there.", "The values leave out spin–orbit coupling.", "The remaining notes are on the crystal's structure and ground state.", "r²SCAN can give a metal moments that are too large, or that the real one lacks, and can choose the wrong order."], "caution": "The crystal's structure or ground state is in some doubt; see the notes after the results.", "values": {"mean_charges_e": {"Y": 1.8, "Mn": 0.66, "Pt": -1.38, "Ge": -0.03}, "charges_of_unlike_sites_e": {"Pt1": -1.28, "Pt2": -1.44, "Ge1": 0.37, "Ge2": 0.38, "Ge3": -0.43}, "mean_basin_volumes_Å3": {"Y": 15.5, "Mn": 12.8, "Pt": 23.9, "Ge": 16.9}}, "structure": {"cell": {"a": 4.077, "c": 10.997}, "sites": [["Y", "2g", 0, 0.5, 0.2432], ["Mn", "1a", 0, 0, 0], ["Pt", "1b", 0.5, 0.5, 0], ["Pt", "2g", 0, 0.5, 0.6368], ["Ge", "1c", 0.5, 0.5, 0.5], ["Ge", "1d", 0, 0, 0.5], ["Ge", "2g", 0, 0.5, 0.8589]], "relaxed_in": "r²SCAN", "starting_structure": "a calculated one from the Alexandria database"}, "ground_state": {"method": "r²SCAN", "program": "our DFT code", "energy_above_hull_meV_per_atom": 8, "magnetic_order": "antiferromagnetic"}, "notes_on_the_results": {"notes": ["The remaining notes are on the crystal's structure and ground state.", "In its magnetic order, a distortion shifts atoms by up to 0.01 Å, which is averaged out in the structure that is given."]}, "run_times": {"this_property": ["Our DFT code, r²SCAN single point with Bader charges (20 atoms, 288 k-points, spin-polarised): 99 s on 16 vCPUs (AMD EPYC)."]}}